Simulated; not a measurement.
{"formula": "Ba2FeSe3", "space_group": "Pnma", "property": "relaxed structure and formation energy", "method": {"name": "r²SCAN+rVV10", "program": "dft"}, "notes": ["A learned potential took the relaxation's first steps, and DFT finished it. No distortion of lower symmetry was looked for, except any that an order of spins or orbitals brings, so the crystal may be unstable against one.", "The hull is built from a list of measured and predicted phases of these elements, in the same method. Most of those were relaxed by a learned potential and then loosely by DFT, which in a few left the potential's cell as it was.", "In our tests the cohesive energies of 22 transition metals missed by 0.4 eV per atom on average, and a compound carries its elements' errors in proportion.", "A label such as Ba1 counts that element's sites, in the structure's order.", "The formation energy is relative to bcc Ba, ferromagnetic bcc Fe and trigonal Se.", "The relaxed crystal is itself among the listed phases, one from the Materials Project.", "Its gap is called direct or indirect in the zone of the magnetic cell, which is twice as large as the crystal's primitive cell and folds its bands.", "r²SCAN's large moments can open a gap in a chalcogenide or pnictide of Fe, Co or Ni that is really a metal, as FeSe is, though a real gap may also be over twice as wide.", "r²SCAN+rVV10 can choose the wrong magnetic order, or give one to a crystal that really has none."], "structure": {"cell": {"a": 12.573, "b": 4.394, "c": 12.773}, "sites": [["Ba", "4c", 0.0108, 0.25, 0.1754], ["Ba", "4c", 0.1758, 0.25, 0.5198], ["Fe", "4c", 0.2561, 0.25, 0.802], ["Se", "4c", 0.1327, 0.25, 0.9478], ["Se", "4c", 0.2733, 0.25, 0.2127], ["Se", "4c", 0.4419, 0.25, 0.8613]], "relaxed_in": "r²SCAN+rVV10", "before_relaxation": {"source": "a calculated one from the Open Quantum Materials Database", "space_group": "Pnma", "cell": {"a": 12.629, "b": 4.445, "c": 12.932}, "sites": [["Ba", "4c", 0.0108, 0.25, 0.1765], ["Ba", "4c", 0.1771, 0.25, 0.5202], ["Fe", "4c", 0.2564, 0.25, 0.8028], ["Se", "4c", 0.1331, 0.25, 0.9461], ["Se", "4c", 0.2733, 0.25, 0.212], ["Se", "4c", 0.4397, 0.25, 0.8617]]}}, "values": {"formation_energy_eV_per_atom": -1.726, "energy_above_hull_meV_per_atom": 15, "cohesive_energy_eV_per_atom": 4.64, "band_gap_eV": 0.77, "gap_is_direct": false, "least_direct_gap_eV": 0.8, "density_g_per_cm3": 5.34, "volume_Å3_per_atom": 29.4, "magnetic_order": "antiferromagnetic", "kind_of_order_is_decided_in_this_method": true, "net_moment_μB_per_formula_unit": 0.0, "dimensions_of_bonding": 3, "is_polar": false, "nearest_neighbours_Å": {"Fe–Se": 2.42, "Ba–Se": 3.25}, "neighbours": {"Ba1": "7 Se at 3.25 to 3.33 Å", "Ba2": "7 Se at 3.31 to 3.39 Å [1 more Se at 4.11 Å]", "Fe": "4 Se (1 at 2.42, 1 at 2.46 and 2 at 2.50 Å) [FeSe₄ tetrahedron, angles 105 to 123°]", "Se1": "1 Fe at 2.42 Å and 5 Ba (2 at 3.25, 1 at 3.29 and 2 at 3.39 Å)", "Se2": "2 Fe at 2.50 Å (123° apart) and 4 Ba (1 at 3.31, 1 at 3.33 and 2 at 3.36 Å)", "Se3": "1 Fe at 2.46 Å and 5 Ba (2 at 3.29, 1 at 3.31 and 2 at 3.33 Å)"}, "shortest_distances_of_other_pairs_Å": {"Ba–Fe": 3.65}, "lowest_mixture_of_other_formulas": [{"formula": "BaSe", "space_group": "Fm-3m", "share_of_atoms": 0.5, "formation_energy_eV_per_atom": -2.395, "structure_is_from": "the Materials Project"}, {"formula": "BaFe2Se3", "space_group": "Pmc2_1", "share_of_atoms": 0.5, "formation_energy_eV_per_atom": -1.089, "structure_is_from": "the Materials Project"}], "energy_above_that_mixture_meV_per_atom": 15}, "notes_on_the_results": {"notes": ["Through its 7 Se, Ba1 shares edges with 10 Ba and 4 Fe, and corners with 6 Ba and 1 Fe. Through its 7 Se, Ba2 shares faces with 2 Ba, edges with 8 Ba and 3 Fe, and corners with 4 Ba and 3 Fe. Through its 4 Se, Fe shares edges with 7 Ba, and corners with 4 Ba and 2 Fe (Fe–Se–Fe 123°).", "An estimate puts this formula's other structure higher. It rests on a stored DFT result in the DFT code's r²SCAN, shifted by a fit to the scale of the DFT code's r²SCAN+rVV10. Only the shift depends on a structure that a learned potential relaxed."], "on_the_method": {"known_error": "On compounds with a large volume per atom in our tests, it missed measured formation enthalpies by 0.06 eV per atom and volumes by 1.7% on average. Its competing phases and elements may have used any of our builds. Put on one zero, their energies agreed within 0.13 meV per atom in nine of ten, but about one magnetic run in fifty ended in another state."}}, "run_times": {"relaxation_and_ground_state": ["The learned potential PET-OMat, first guess at the structure, which DFT may not use (24 atoms): 9 s on 4 vCPUs (Intel Xeon).", "r²SCAN+rVV10 single point (24 atoms, 12 k-points, spin-polarised): 27 s on 4 vCPUs (AMD EPYC).", "r²SCAN+rVV10 single point, 18 runs: from 10 s (24 atoms, 32 k-points, light settings) to 67 s (48 atoms, 36 k-points, spin-polarised) on 16 vCPUs, summing to 9.7 min.", "r²SCAN+rVV10 relaxation, 2 runs (spin-polarised, 5 steps): 38 s (24 atoms, 32 k-points) and 51 s (48 atoms, 16 k-points) on 16 vCPUs (AMD EPYC).", "r²SCAN+rVV10 single point with band energies, 2 runs (48 atoms, 36 k-points, spin-polarised): 2.3 min (bands at 34 k-points) and 4.3 min (bands at 69 k-points) on 16 vCPUs (AMD EPYC).", "Together these used 4.8 vCPU-hours."]}}